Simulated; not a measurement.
{"title": "NH₂* → NH* + H*, at neighbouring atoms of two dimers in one row (Si–NH₂ and Si–H) on Si(001)-2×1", "sort": "decomposition of an adsorbed fragment", "process": "epitaxy on Si from the vapour, or its doping, pretreatment or contamination", "equation": "NH₂* → NH* + H*", "surface": "Si(001)-2×1: rows of dimers, eight to a cell. It is clean but for the reacting site. The site is neighbouring atoms of two dimers in one row (Si and Si), of which the first bears NH₂ and the second H. In the equation, * marks a group on the surface.", "series": [{"series": "decomposition of an adsorbed fragment, as the reaction changes (crystal: Si; face: (001)-2×1; cover of the other sites: none; site: neighbouring atoms of two dimers in one row; other atom's group: H)", "what_changes": "the reaction", "here": "NH₂* → NH* + H*, at neighbouring atoms of two dimers in one row (Si–NH₂ and Si–H)"}, {"series": "decomposition of an adsorbed fragment, as the site changes (reaction: NH₂* → NH* + H*; crystal: Si; face: (001)-2×1; cover of the other sites: none; other atom's group: H)", "what_changes": "the site", "here": "at neighbouring atoms of two dimers in one row (Si–NH₂ and Si–H)"}, {"series": "decomposition of an adsorbed fragment, as the crystal changes (reaction: NH₂* → NH* + H*; face: (001)-2×1; cover of the other sites: none; site: neighbouring atoms of two dimers in one row; other atom's group: H)", "what_changes": "the crystal", "here": "Si, at neighbouring atoms of two dimers in one row (Si–NH₂ and Si–H)"}], "method": {"slab": "The slab has 7 atomic layers, and was built at the bulk's r²SCAN+rVV10 lattice constants. Its lowest two layers are held, as is the underside's ending of H. The top's reconstruction and cover were chosen, and weren't tested against others. For this record DFT relaxed all but the 64 held atoms of the slab's 148 (Si₁₁₂NH₃₅), in a periodic cell of 15.37 by 15.37 Å at 90° (2.36 nm²) that is 25 Å high. Any DFT that went into making the slab beforehand, as for its lattice constants, was done in our DFT code, another plane-wave PAW code.", "dft": "Plane-wave PAW DFT in VASP 6.6.1, with a cutoff of 500 eV, the single k-point (0.25, 0.25), Gaussian smearing of 0.02 eV and a dipole correction. The PAW datasets are VASP's H_GW, N_GW_new and Si, whose projectors are applied in real space on slabs. Structures were converged on r²SCAN+rVV10's own forces, to 0.03 eV/Å unless a doubt says otherwise, by our optimiser, in which a learned potential only chooses the next point. Each energy is then a single point from a fresh start, with its total moment held at a whole number. Where a closed shell on a slab had orbitals that polarise easily, or a narrow gap, a start with opposed moments was tried too, and a triplet if that won, if the gap was narrow or, in r²SCAN+rVV10, if one atom had filled and empty levels close together. A molecule with a small gap was tried at other total moments. Other methods began from r²SCAN+rVV10's moments, and on a slab kept an open shell's total. The lowest state is given, and that search can miss a lower one. The values in HSE06-D3(BJ), rev-vdW-DF2 and RPBE are such single points on r²SCAN+rVV10's structures, and not those methods' own minima or saddles. RPBE has no dispersion term, so can put a state that dispersion binds, as it does a large adsorbed molecule, far too high. Short launches in RPBE start each run, seed its spins, and print the charges of r²SCAN+rVV10's orbitals, which they then hold still. Their energies and forces, of which VASP can warn, aren't used.", "search": "Paths were searched with the potential PET-MAD (PET-MAD-S 1.6, learned from r²SCAN without spin), with D3(BJ) added. From 21 choices of reacting atoms it relaxed 111 poses with the bonds half made, tried to climb from 16 of them to saddles, and drove the bonds from 10 other starts, and found 15 paths, repeats included. The choices were of these sorts: the group's H moves to a surface Si atom that is bonded to its site, and its N atom bonds to a surface Si atom that is bonded to its site; the group's H moves to a surface Si atom that is bonded to its site, and its N atom bonds to a surface Si atom that is two bonds from its site; the group's H moves to a surface Si atom that is bonded to its site, and its N atom bonds to a surface Si atom that is three or more bonds from its site; the group's H moves to a surface Si atom that is two bonds from its site, and its N atom bonds to a surface Si atom that is bonded to its site; the group's H moves to a surface Si atom that is two bonds from its site, and its N atom bonds to a surface Si atom that is three or more bonds from its site; the group's H moves to a surface Si atom that is three or more bonds from its site, and its N atom bonds to a surface Si atom that is bonded to its site; the group's H moves to a surface Si atom that is three or more bonds from its site, and its N atom bonds to a surface Si atom that is two bonds from its site; the group's H moves to a surface Si atom that is three or more bonds from its site, and its N atom bonds to a surface Si atom that is three or more bonds from its site. 5 of the lowest paths were then tried in DFT. The record gives one that runs downhill from the gas if there is one, and otherwise the lowest, preferring those without side reactions. Each saddle has a negative curvature in DFT, and was followed down on both sides. A lower path, or another reaction altogether, may exist.", "zero_point_terms": "They are harmonic, from the vibrations of 12 atoms at and around the reacting bonds, with all the others held. Each is for r²SCAN+rVV10's own states, and needn't suit a method whose value is between others. DFT's are from central differences of 0.03 Å, which soften the turning of an X–H, so that a free H₂'s or HF's reads up to about 200i cm⁻¹. "}, "known_errors": ["This sort of step missed our check against measurements. Against a barrier that we estimated from the measured lifetime of SiH₃ on Si(001) and an assumed prefactor, with zero-point terms added and the lowest of our mechanisms, r²SCAN+rVV10 was 0.34 eV too low (36% of its size). On the same structures the error was 0.34 eV (37%) in HSE06-D3(BJ), 0.53 eV (56%) in rev-vdW-DF2, 0.40 eV (43%) in RPBE. These checks, and any counts of repeated searches, are from calculations in our DFT code, another code. On our DFT code's structures for 81 cases, VASP's barriers and energies differed from that code's by a mean 0.016 eV in r²SCAN+rVV10 (1.4% of their mean size), by 0.009 eV or less in HSE06-D3(BJ) and RPBE (under 1%), and by 0.031 eV in rev-vdW-DF2 (3%). In the 38 quickest of 64 cases that were repeated whole, r²SCAN+rVV10's values differed by a median 0.013 eV (1%). But three of those searches ended with another path or site, and had values up to fourfold, or 1.5 eV, apart.", "In 94 random steps of this kind, a second search with two to four times the tries found a path more than 0.1 eV lower, or one with no barrier, in 6, where barriers averaged 1.0 eV. Six slower ones hadn't ended, and neither search can find a mechanism that wasn't among its routes.", "In our DFT code, a finer k-mesh moved barriers and reaction energies by under 0.01 eV on average (under 1%), and by 0.17 eV at most.", "Energies are electronic ones, extrapolated to no smearing, with no zero-point, thermal or entropy terms and no spin–orbit coupling. They hold for this slab and coverage, and the slab's size wasn't varied for this case."], "doubts": ["Some of these results are doubtful; see the notes after them."], "reacting_bonds": {"site_and_mechanism": "the group's H moves to a surface Si atom that is two bonds from its site, and its N atom bonds to a surface Si atom that is bonded to its site", "bonds_to_form": ["H148–Si7", "N146–Si23"], "bonds_to_break": ["N146–H148"], "bonds_free_to_break_or_stay": ["Si11–Si23"]}, "outcome": "Two saddles were found on the path.", "values": [{"quantity": "barrier", "definition": "The energy of saddle 2 less that of the path's start. It's the path's largest rise from a minimum to a later saddle.", "eV": {"r²SCAN+rVV10": 1.8, "HSE06-D3(BJ)": 1.91, "rev-vdW-DF2": 1.69, "RPBE": 1.91}, "agreement": "The slab's 3 methods with dispersion span 0.22 eV, or 12% of r²SCAN+rVV10's value.", "zero_point_term_to_add_eV": {"r²SCAN+rVV10": -0.14}}, {"quantity": "reverse barrier", "definition": "The energy of saddle 2 less that of the path's end. It's the largest such rise on the way back from the path's end.", "eV": {"r²SCAN+rVV10": 1.7, "HSE06-D3(BJ)": 1.73, "rev-vdW-DF2": 1.51, "RPBE": 1.55}, "agreement": "The slab's 3 methods with dispersion span 0.22 eV, or 13% of r²SCAN+rVV10's value.", "zero_point_term_to_add_eV": {"r²SCAN+rVV10": -0.08}}, {"quantity": "reaction energy", "definition": "The energy of the path's end less that of the surface before the step. It's negative where the step releases energy. The product is the minimum in which this path ends, and may not be the lowest.", "eV": {"r²SCAN+rVV10": 0.07, "HSE06-D3(BJ)": 0.15, "rev-vdW-DF2": 0.15, "RPBE": 0.34}, "agreement": "The slab's 3 methods with dispersion agree on the sign, and span 0.08 eV. RPBE, without dispersion, has the same sign as r²SCAN+rVV10.", "zero_point_term_to_add_eV": {"r²SCAN+rVV10": -0.06}}, {"quantity": "reaction energy to the lowest product found", "definition": "The same equation's energy, to the lowest product of a separate search over sites and conformers, which a learned potential proposed and DFT relaxed. No path to that product was calculated. This case's series take this value. Its route or site, before it relaxed: the group's H moves to a surface Si atom that is three or more bonds from its site, and its N atom bonds to a surface Si atom that is bonded to its site. In it Si12 is bonded to N146, Si11, Si28 and Si24; Si16 is bonded to H147, Si32, Si28 and Si15; N146 is bonded to H148, Si11 and Si12; H147 is bonded to Si16. Its total moment in r²SCAN+rVV10 is 0.0 μB, unlike that of the path's end.", "eV": {"r²SCAN+rVV10": -0.37, "HSE06-D3(BJ)": -0.25, "rev-vdW-DF2": -0.45, "RPBE": -0.32}, "agreement": "The slab's 3 methods with dispersion agree on the sign, and span 0.20 eV, or 54% of r²SCAN+rVV10's value. RPBE, without dispersion, has the same sign as r²SCAN+rVV10."}], "rate_constants": {"about": "log₁₀ of rates in s⁻¹ over one saddle at one site, by harmonic transition-state theory. Each takes its method's energies, and r²SCAN+rVV10's quantum vibrations of the atoms that the zero-point terms cover, with those under 50 cm⁻¹ raised to that. The spread is that of the methods with dispersion. It isn't the whole error, since tunnelling, other paths, anharmonic motion and the other atoms' entropy are left out. None is given where a barrier is too low for the theory, or from a molecule that the method binds by under 3kT. They haven't been checked against measurements, and aren't rates of growth or etching.", "tables": [{"of": "From the path's start over saddle 2.", "rates": [{"celsius": 400, "log10_per_second": {"r²SCAN+rVV10": -0.2, "HSE06-D3(BJ)": -1.1, "rev-vdW-DF2": 0.5, "RPBE": -1.1}, "spread_in_decades": 1.6}, {"celsius": 600, "log10_per_second": {"r²SCAN+rVV10": 2.6, "HSE06-D3(BJ)": 1.9, "rev-vdW-DF2": 3.2, "RPBE": 1.9}, "spread_in_decades": 1.3}, {"celsius": 800, "log10_per_second": {"r²SCAN+rVV10": 4.4, "HSE06-D3(BJ)": 3.9, "rev-vdW-DF2": 4.9, "RPBE": 3.9}, "spread_in_decades": 1.0}, {"celsius": 1000, "log10_per_second": {"r²SCAN+rVV10": 5.6, "HSE06-D3(BJ)": 5.2, "rev-vdW-DF2": 6.0, "RPBE": 5.2}, "spread_in_decades": 0.8}]}, {"of": "Backwards from the path's end over saddle 2.", "rates": [{"celsius": 400, "log10_per_second": {"r²SCAN+rVV10": 0.9, "HSE06-D3(BJ)": 0.7, "rev-vdW-DF2": 2.3, "RPBE": 2.0}, "spread_in_decades": 1.6}, {"celsius": 600, "log10_per_second": {"r²SCAN+rVV10": 3.7, "HSE06-D3(BJ)": 3.6, "rev-vdW-DF2": 4.8, "RPBE": 4.6}, "spread_in_decades": 1.2}, {"celsius": 800, "log10_per_second": {"r²SCAN+rVV10": 5.5, "HSE06-D3(BJ)": 5.4, "rev-vdW-DF2": 6.4, "RPBE": 6.2}, "spread_in_decades": 1.0}, {"celsius": 1000, "log10_per_second": {"r²SCAN+rVV10": 6.7, "HSE06-D3(BJ)": 6.6, "rev-vdW-DF2": 7.5, "RPBE": 7.3}, "spread_in_decades": 0.9}]}]}, "notes": ["The path was built on another form of the surface, to which the potential relaxed it. In DFT that lies 0.17 eV below the prepared one, whose place it takes as the reference.", "HSE06-D3(BJ)'s exact exchange is on VASP's coarser grid (PRECFOCK = Fast). "], "states": {"about": "All of these are r²SCAN+rVV10's, unless a key names another method. An atom's number is its place in the cell, and a bonded neighbour is any atom within about 1.3 times the sum of the covalent radii, which at a saddle can be a mere contact. Energies count from the surface before the step, with any arriving gas far away. An imaginary wavenumber is from DFT's curvature along a direction that the optimiser's model gave, so its size is roughly a lower limit. Stiff vibrations are the harmonic ones above 1300 cm⁻¹, of the atoms around the reacting bonds alone. An atom's moment is that within its Voronoi cell. A slab's gap and edges are those of the whole thin slab at its k-points, surface states and underside included, so they aren't the material's own. Those points omit Γ, so they can overstate even the slab's gap, and serve only to compare states. The dipole is the whole cell's, and is positive where its positive end is on top. Bader's charges are left out where their basins were doubtful, and on a slab with covalent bonds between like atoms, where their signs can mislead. Hirshfeld's are on another scale, and are usually several times smaller. ", "in_order": [{"state": "the surface before the step", "is": "a minimum", "energy_eV": 0.0, "lengths_Å": {"H148–Si7": 3.86, "N146–Si23": 3.54, "N146–H148": 1.01, "Si11–Si23": 2.37}, "stiff_vibrations_per_cm": [1568, 3512, 3596], "bonded_neighbours_Å": {"Si7": "Si8 2.32, Si19 2.37, Si23 2.39", "Si11": "N146 1.73, Si27 2.36, Si23 2.37, Si12 2.41", "Si23": "Si39 2.34, Si11 2.37, Si38 2.38, Si7 2.39", "N146": "H148 1.01, H147 1.01, Si11 1.73", "H148": "N146 1.01"}, "hirshfeld_charges_e": {"Si7": -0.1, "Si11": 0.14, "Si23": -0.02, "N146": -0.3, "H148": 0.11}, "moments_muB": {"cell": 0.0, "Si16": 0.63, "Si12": -0.61}, "gap_eV": {"r²SCAN+rVV10": 0.55, "HSE06-D3(BJ)": 0.9}, "band_edges_from_the_vacuum_eV": {"r²SCAN+rVV10": {"highest_filled": -5.1, "lowest_empty": -4.55}, "HSE06-D3(BJ)": {"highest_filled": -5.25, "lowest_empty": -4.35}}, "dipole_e_Å": -0.07}, {"state": "the path's start", "is": "a minimum", "energy_eV": -0.03, "lengths_Å": {"H148–Si7": 3.52, "N146–Si23": 3.36, "N146–H148": 1.01, "Si11–Si23": 2.35}, "stiff_vibrations_per_cm": [1556, 3525, 3615], "bonded_neighbours_Å": {"Si7": "Si8 2.33, Si19 2.37, Si23 2.39", "Si11": "N146 1.72, Si23 2.35, Si27 2.35, Si12 2.44", "Si23": "Si39 2.34, Si11 2.35, Si38 2.38, Si7 2.39", "N146": "H147 1.01, H148 1.01, Si11 1.72", "H148": "N146 1.01"}, "hirshfeld_charges_e": {"Si7": -0.1, "Si11": 0.14, "Si23": -0.01, "N146": -0.3, "H148": 0.11}, "moments_muB": {"cell": 0.0, "Si16": 0.63, "Si12": -0.62}, "gap_eV": {"r²SCAN+rVV10": 0.57, "HSE06-D3(BJ)": 0.93}, "dipole_e_Å": -0.01}, {"state": "saddle 1", "is": "a saddle", "energy_eV": 1.29, "lengths_Å": {"H148–Si7": 2.9, "N146–Si23": 2.22, "N146–H148": 1.02, "Si11–Si23": 2.45}, "angles_deg": {"N146–H148–Si7": 102, "H148–N146–Si23": 107, "Si11–Si23–N146": 45}, "imaginary_wavenumber_per_cm": 225, "stiff_vibrations_per_cm": [1526, 3402, 3509], "bonded_neighbours_Å": {"Si7": "Si8 2.32, Si19 2.36, Si23 2.37", "Si11": "N146 1.81, Si27 2.32, Si12 2.37, Si23 2.45", "Si23": "N146 2.22, Si7 2.37, Si38 2.37, Si39 2.40, Si11 2.45", "N146": "H148 1.02, H147 1.02, Si11 1.81, Si23 2.22", "H148": "N146 1.02"}, "hirshfeld_charges_e": {"Si7": -0.1, "Si11": 0.14, "Si23": 0.06, "N146": -0.21, "H148": 0.12}, "moments_muB": {"cell": 0.0, "Si16": 0.63, "Si11": -0.19, "Si39": -0.13, "Si23": -0.12}, "gap_eV": {"r²SCAN+rVV10": 0.33, "HSE06-D3(BJ)": 0.66}, "dipole_e_Å": -0.1}, {"state": "intermediate 1", "is": "a minimum", "energy_eV": 1.02, "lengths_Å": {"H148–Si7": 2.78, "N146–Si23": 1.92, "N146–H148": 1.02, "Si11–Si23": 2.8}}, {"state": "saddle 2", "is": "a saddle", "energy_eV": 1.77, "lengths_Å": {"H148–Si7": 1.79, "N146–Si23": 1.87, "N146–H148": 1.4, "Si11–Si23": 2.81}, "angles_deg": {"N146–H148–Si7": 127, "H148–N146–Si23": 84, "Si11–Si23–N146": 38}, "imaginary_wavenumber_per_cm": 1473, "stiff_vibrations_per_cm": [3419], "bonded_neighbours_Å": {"Si7": "H148 1.79, Si19 2.34, Si23 2.35, Si8 2.38", "Si11": "N146 1.77, Si12 2.29, Si27 2.33", "Si23": "N146 1.87, Si7 2.35, Si38 2.35, Si39 2.36", "N146": "H147 1.02, Si11 1.77, Si23 1.87", "H148": "Si7 1.79"}, "hirshfeld_charges_e": {"Si7": -0.04, "Si11": 0.2, "Si23": 0.1, "N146": -0.23, "H148": 0.02}, "moments_muB": {"cell": 0.0, "Si16": 0.66, "Si8": -0.63}, "gap_eV": {"r²SCAN+rVV10": 0.39, "HSE06-D3(BJ)": 0.71}, "dipole_e_Å": -0.18}, {"state": "the path's end", "is": "a minimum", "energy_eV": 0.07, "lengths_Å": {"H148–Si7": 1.49, "N146–Si23": 1.76, "N146–H148": 3.4, "Si11–Si23": 2.89}, "stiff_vibrations_per_cm": [2172, 3488], "bonded_neighbours_Å": {"Si7": "H148 1.49, Si19 2.31, Si23 2.33, Si8 2.39", "Si11": "N146 1.71, Si12 2.28, Si27 2.31", "Si23": "N146 1.76, Si7 2.33, Si38 2.37, Si39 2.38", "N146": "H147 1.02, Si11 1.71, Si23 1.76", "H148": "Si7 1.49"}, "hirshfeld_charges_e": {"Si7": 0.06, "Si11": 0.23, "Si23": 0.13, "N146": -0.31, "H148": -0.06}, "moments_muB": {"cell": 2.0, "Si8": 0.66, "Si16": 0.66}, "gap_eV": {"r²SCAN+rVV10": 0.47, "HSE06-D3(BJ)": 0.83}, "dipole_e_Å": -0.2}]}, "structures": {"about": "Positions in Å of the reacting groups and the atoms that hold them, with the vacuum along +z. The slab is periodic in its plane, so two bonded atoms may be printed a cell apart. The minima and saddles are r²SCAN+rVV10's.", "the path's start": "Si7 8.28 3.88 15.24; Si8 10.50 3.84 14.54; Si11 8.29 7.67 14.99; Si12 10.73 7.70 14.92; Si19 7.78 2.04 13.82; Si23 7.80 5.71 13.78; Si27 7.78 9.60 13.76; Si38 5.77 5.76 12.55; Si39 9.58 5.77 12.26; N146 7.50 7.64 16.52; H147 7.55 8.44 17.14; H148 7.43 6.78 17.03", "saddle 1": "Si7 8.38 3.83 15.19; Si8 10.60 3.85 14.50; Si11 8.64 7.77 14.72; Si12 10.93 7.71 15.31; Si19 7.80 2.02 13.79; Si23 7.75 5.66 13.82; Si27 7.80 9.67 13.70; Si38 5.75 5.77 12.54; Si39 9.61 5.76 12.31; N146 7.34 6.90 15.63; H147 6.42 7.33 15.72; H148 7.55 6.31 16.43", "saddle 2": "Si7 8.43 3.76 15.08; Si8 10.80 3.82 14.87; Si11 8.86 7.81 14.75; Si12 11.09 7.72 15.23; Si19 7.78 1.89 13.83; Si23 7.72 5.49 13.65; Si27 7.83 9.65 13.74; Si38 5.71 5.74 12.46; Si39 9.64 5.86 12.32; N146 7.72 6.53 15.19; H147 6.78 6.86 15.45; H148 7.95 5.31 15.84", "the path's end": "Si7 8.45 3.68 15.01; Si8 10.83 3.83 14.95; Si11 8.84 8.00 14.80; Si12 11.07 7.75 15.22; Si19 7.80 1.88 13.72; Si23 7.71 5.53 13.80; Si27 7.85 9.81 13.76; Si38 5.73 5.70 12.50; Si39 9.57 5.79 12.35; N146 7.64 6.81 15.01; H147 6.70 7.14 15.23; H148 7.86 3.70 16.38"}, "notes_on_the_results": {"doubts": ["The total spin changes between saddle 2 and the path's end. The crossing between the spin states wasn't calculated, and may lie higher or slow the step."]}, "run_times": ["relaxations with the learned potential PET-MAD and D3(BJ) (148 atoms): 52 s on 8 vCPUs (Intel Xeon).", "r²SCAN+rVV10 relaxation in VASP, with the learned potential PET-MAD choosing the steps, 12 runs (148 atoms): 1,545 to 8,853 s each on 32 vCPUs (AMD EPYC, Intel Xeon).", "r²SCAN+rVV10 single point in VASP, after a rough start in RPBE, 17 runs (148 atoms): 1,846 to 6,261 s each on 32 vCPUs (AMD EPYC, Intel Xeon).", "search for the step's paths with the learned potential PET-MAD and D3(BJ) (148 atoms): 2,760 s on 16 vCPUs (AMD EPYC).", "r²SCAN+rVV10 search for saddles and their ends in VASP, with the learned potential PET-MAD choosing the steps (148 atoms): 73,776 s on 32 vCPUs (AMD EPYC).", "rev-vdW-DF2 single point in VASP, after a rough start in RPBE, 6 runs (148 atoms): 457 to 814 s each on 16 vCPUs (Intel Xeon).", "RPBE single point in VASP, after a rough start in RPBE, 6 runs (148 atoms): 310 to 734 s each on 16 vCPUs (AMD EPYC, Intel Xeon).", "HSE06-D3(BJ) single point in VASP, after a rough start in RPBE, 6 runs (148 atoms): 1,526 to 3,622 s each on 32 vCPUs (AMD EPYC, Intel Xeon).", "r²SCAN+rVV10 force constants by finite differences in VASP, 5 runs (148 atoms): 16,979 to 23,426 s each on 32 vCPUs (AMD EPYC, Intel Xeon).", "search for the lowest product with the learned potential PET-MAD and D3(BJ) (148 atoms): 359 s on 16 vCPUs (Intel Xeon)."]}